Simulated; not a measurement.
{"formula": "Rb2Pa2NpSe6", "space_group": "C2/m", "property": "Mössbauer parameters", "of": {"nucleus": "237Np"}, "method": {"name": "r²SCAN+rVV10", "program": "dft", "known_error": "In our tests its isomer shifts missed 6 measured ones by 6 mm/s on average, of a range of 92."}, "notes": ["The parameters are for atoms at rest. They are calculated with harder PAW data than usual. Velocities are for the γ ray of 59.54 keV. The coupling is eQVzz, for the ground level's tabulated quadrupole moment Q of +3886 mb (Stone, IAEA, INDC(NDS)-0833, 2021).", "The isomer shift is against NpAl₂, from the density at the nucleus by a straight line that is fitted to the measured shifts of 6 sites. So few sites, of which only one is in a metal, make the known error itself unsure. The one of Np(VI) was missed by 16 mm/s when it was left out of the fit. We haven't compared this nucleus's calculated couplings with measured ones.", "Spin–orbit coupling is left out, which can move the gradients at and beside Pa and Np. In our tests it moved some heavy elements' by next to nothing, and Bi's in Bi₂Se₃ by over half.", "The gradients are those of the magnetic state, whose order, uneven filling of the orbitals or slight distortion can give a site a gradient or an asymmetry that the structure's symmetry forbids.", "The remaining notes are on the crystal's structure and ground state.", "Few compounds of Pa have been made, so a missing competing phase is likelier than usual.", "A partly filled 5f shell has several states in r²SCAN, and a calculation can end in one that is up to 0.1 eV per atom above the lowest, with another gap and another ranking of the magnetic orders.", "The ground state's moments on protactinium and neptunium are the spins alone, without the orbital moments that spin–orbit coupling brings. The real moments on protactinium and neptunium, and their order, may be quite different, or they may vanish.", "r²SCAN puts the filled 5f levels of protactinium and neptunium too high and the empty ones too low, so the real gap may be much wider than r²SCAN's.", "The ground state's band edges weren't searched for again with spin–orbit coupling, so its gap with that may be too wide. The ground state's two gaps alone don't show whether spin–orbit coupling has inverted the bands.", "With spin–orbit coupling a gap in r²SCAN+rVV10 is usually too narrow, unless the bands are inverted, so it needn't be nearer the real one than the gap without.", "r²SCAN+rVV10 can choose the wrong magnetic order, or give one to a crystal that really has none."], "caution": "The crystal's structure or ground state is in some doubt; see the notes after the results.", "structure": {"cell": {"a": 7.38, "b": 12.67, "c": 8.395, "beta": 106.46}, "sites": [["Rb", "4g", 0, 0.1672, 0], ["Pa", "4h", 0, 0.3383, 0.5], ["Np", "2c", 0, 0, 0.5], ["Se", "4i", 0.2676, 0, 0.2978], ["Se", "8j", 0.2319, 0.1705, 0.6956]], "relaxed_in": "r²SCAN+rVV10", "starting_structure": "a calculated one from the Alexandria database"}, "values": {"sites": {"Np": {"isomer_shift_mm_per_s": 23, "quadrupole_coupling_mm_per_s": null}}}, "ground_state": {"method": "r²SCAN+rVV10", "program": "dft", "energy_above_hull_meV_per_atom": 42, "magnetic_order": "antiferromagnetic", "kind_of_order_is_decided_in_this_method": false}, "notes_on_the_results": {"notes": ["At Np the calculation gives a quadrupole coupling eQVzz of +25.77 mm/s, from Vzz = +13.2 at 55° to its shortest bond (to Se) and η = 0.19, with Vzz in 10²¹ V/m².", "No quadrupole coupling is given as a value, since the f shell may be partly filled, and this calculation can't be relied on for which of its orbitals are filled.", "No hyperfine field is given, since at Np it usually comes mostly from the 5f electrons' orbital moment, which needs spin–orbit coupling.", "The remaining notes are on the crystal's structure and ground state.", "The magnetic order is undecided, since the lowest states are too close to rank with confidence.", "The gap depends on the order: in r²SCAN+rVV10 and on the same k-points, another state, with a net moment of 1.0 μB per formula unit, has a gap that is 0.09 eV narrower."]}, "run_times": {"this_property": ["r²SCAN+rVV10 single point with electric field gradients (22 atoms, 50 k-points, spin-polarised, 800 eV cutoff): 8.9 min on 32 vCPUs (Intel Xeon)."]}}